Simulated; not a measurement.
{"formula": "Na2Zn2O3", "space_group": "P2_1/c", "property": "Bader charges", "method": {"name": "r²SCAN, with Bader's analysis of the density", "program": "our DFT code", "known_error": "In our tests on over 100 crystals, our DFT code's and VASP's mean charges of an element differed by 0.01 e in the median, and by about 0.3 e at most, in perchlorates, where our DFT code's match a calculation with all the electrons."}, "notes": ["Sites are numbered by element in the order of the structure's list, and are given only where an element's atoms differ by 0.05 e or more.", "A Bader charge is not an oxidation state: in a salt it's usually smaller, and in an alloy it also counts how the atoms share the space.", "Our own script averages the atoms' charges, and gives any maximum of the density on a bond between two like atoms of a non-metal or metalloid to those atoms.", "The remaining notes are on the crystal's structure and ground state.", "A real form can lie above another if it is made at high pressure or temperature. DFT can also misrank two forms, as r²SCAN puts rutile above anatase, and hcp Co above bcc.", "The gap of an oxide of Zn, Cd, In or tetravalent Sn in r²SCAN is often half the real one."], "values": {"mean_charges_e": {"Na": 0.86, "Zn": 1.21, "O": -1.38}, "charges_of_unlike_sites_e": {"O1": -1.43, "O2": -1.36}, "mean_basin_volumes_Å3": {"Na": 8.7, "Zn": 11.5, "O": 16.1}}, "structure": {"cell": {"a": 5.782, "b": 5.88, "c": 5.925, "beta": 118.13}, "sites": [["Na", "4e", 0.1383, 0.1565, 0.4037], ["Zn", "4e", 0.3406, 0.6233, 0.5786], ["O", "2a", 0, 0, 0], ["O", "4e", 0.3586, 0.5886, 0.2453]], "relaxed_in": "r²SCAN", "starting_structure": "a calculated one from the Materials Project"}, "ground_state": {"method": "r²SCAN", "program": "our DFT code", "energy_above_hull_meV_per_atom": 6, "magnetic_order": "none"}, "notes_on_the_results": {"notes": ["The remaining notes are on the crystal's structure and ground state.", "The crystal lies 6 meV per atom above another structure of this formula, one from the Materials Project in space group P4_32_12."]}, "run_times": {"this_property": ["Our DFT code, r²SCAN single point with Bader charges (14 atoms, 252 k-points): 11 s on 16 vCPUs (AMD EPYC)."]}}